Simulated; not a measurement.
{"formula": "La6Zn5Al", "space_group": "Cmmm", "property": "optical response and colour of a metal", "method": {"name": "r²SCAN", "program": "dft", "known_error": "In our tests on 21 metals, its reflectance near 633 nm missed the measured one by 4 percentage points in the median, but by 19 to 28 in copper, TiN and AuAl₂, and in an earlier test by 38 in VN."}, "notes": ["The spectrum is that of independent particles, without local fields or spin–orbit coupling. The free electrons' damping isn't calculated, but taken as 0.1 eV. The transitions between bands are smeared by 0.1 eV, and their lifetimes, which would smooth peaks and dips, are left out.", "A reflectance is a flat surface's at normal incidence, and the colour is that of its mirror reflection in daylight. They and ε are means over polarisations. The film is free-standing and has that mean ε, and the sunlight is AM1.5G. The sphere is far smaller than the wavelength, and a value for a range is a mean over photon energy. The dip is the lowest clear local minimum from 390 to 750 nm, and its place is only rough.", "r²SCAN misplaces the f levels of La, so the transitions from or to them are unreliable.", "The lowest plasmon is taken as the first energy at which ε₁ rises through zero with an ε₂ under 2, or under 5 if that zero is sharp. The strongest peak of energy loss can lie far higher. Over 8 eV ε₁ often grazes zero, so the plasmon can be many eV wide, and another zero could have counted. Its energy hasn't been tested against measurement."], "values": {"unscreened_plasma_energy_of_free_electrons_eV": 3.49, "polarisation_of_plasmon_and_onset": "none, as they are those of the mean ε", "lowest_plasmon_eV": 11.8, "interband_onset_eV": null, "reflectance_percent": {"450 nm": 63, "550 nm": 62, "633 nm": 59, "650 nm": 59}, "permittivity_at_633_nm": {"ε1": -4.2, "ε2": 21}, "dip_in_reflectance": {"wavelength_nm": 620, "reflectance_percent": 59}, "interband_ε2": {"0.5 eV": 32, "0.75 eV": 23, "1 eV": 32, "1.25 eV": 38, "1.5 eV": 31, "2 eV": 21, "3 eV": 8.5, "5 eV": 5.5}, "plasmonic_quality_−ε1/ε2_at_633_nm": 0.2, "colour_CIELAB": {"L*": 83, "a*": -4, "b*": -1, "C*": 4}, "sunlight_absorbed_by_an_opaque_piece_percent": 38, "daylight_through_a_10_nm_film_percent": 20, "width_of_hyperbolic_range_eV": 0.0, "absorption_of_a_small_sphere_in_water_um2_per_um3": {"400 to 700 nm": 18, "700 to 1350 nm": 4.5}, "mean_interband_ε2_from_800_to_2500_nm": 31}, "structure": {"cell": {"a": 5.316, "b": 15.953, "c": 7.553}, "sites": [["La", "4k", 0, 0, 0.249], ["La", "8n", 0, 0.3324, 0.252], ["Zn", "2b", 0.5, 0, 0], ["Zn", "4i", 0, 0.1661, 0], ["Zn", "4j", 0, 0.164, 0.5], ["Al", "2c", 0.5, 0, 0.5]], "relaxed_in": "r²SCAN", "starting_structure": "a calculated one from the Alexandria database"}, "ground_state": {"method": "r²SCAN", "program": "dft", "energy_above_hull_meV_per_atom": 16, "magnetic_order": "none"}, "notes_on_the_results": {"notes": ["The mean ε₁ first rises through zero at 0.82 eV, but with an ε₂ of 27 that is too damped to count as a plasmon. The lowest zero that is sharp, or has little loss, is the plasmon at 11.80 eV.", "Up to 8 eV, the mean ε₂ of the transitions between bands has a local peak of 39 at 1.2 eV. It is already over 1 at 0.3 eV, the lowest energy that is looked at, so no onset is given. A clear window, in which it stays under 1 just above the plasmon, is looked for only where the plasmon lies under 5 eV.", "The absorption of a small sphere of it in water has no strong, clear peak between 0.5 and 5 eV, but rises to 81 μm² per μm³ by 5 eV. The sphere's plasmon needs ε₁ near −3.5 and a small ε₂."]}, "run_times": {"this_property": ["r²SCAN single point with independent-particle optics (12 atoms, 192 k-points, 96-point k-mesh for the optics, 227 bands, k·p interpolation between the k-points): 3.3 min on 4 vCPUs (AMD EPYC)."]}}